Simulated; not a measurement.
{"formula": "Ca2ZrIr4Ga3", "space_group": "P-4m2", "property": "plasma frequency and Fermi velocity", "method": {"name": "r²SCAN", "program": "The DFT code and BoltzTraP2 26.3.1", "known_error": "In our tests on 28 metals, its plasma frequencies missed the measured ones by 13% in the median and were mostly too high, most of all in the magnets Fe and FeSn, at 1.7 and 2.6 times the measured."}, "notes": ["BoltzTraP2 interpolated the bands from 115 irreducible k-points. The sums over the Fermi surface are at 300 K, without spin–orbit coupling. The plasma frequency is Drude's, unscreened. All electrons are taken to have one mean free path λ, which isn't calculated. Correlations that make electrons heavier are left out."], "values": {"plasma_frequency_eV": 3.36, "rms_fermi_velocity_1e5_m_per_s": 3.79, "resistivity_times_mean_free_path_1e-16_ohm_m2": 18.4, "lowest_plasma_frequency_eV": 2.28, "highest_plasma_frequency_eV": 3.79, "resistivity_times_mean_free_path_along_best_axis_1e-16_ohm_m2": 15.3, "resistivity_times_mean_free_path_along_worst_axis_1e-16_ohm_m2": 30.8}, "structure": {"cell": {"a": 4.176, "c": 10.912}, "sites": [["Ca", "2g", 0, 0.5, 0.276], ["Zr", "1a", 0, 0, 0], ["Ir", "1c", 0.5, 0.5, 0.5], ["Ir", "1d", 0, 0, 0.5], ["Ir", "2g", 0, 0.5, 0.8549], ["Ga", "1b", 0.5, 0.5, 0], ["Ga", "2g", 0, 0.5, 0.6234]], "relaxed_in": "r²SCAN", "starting_structure": "a calculated one from the Alexandria database"}, "ground_state": {"method": "r²SCAN", "program": "dft", "energy_above_hull_meV_per_atom": 59, "magnetic_order": "none"}, "notes_on_the_results": {"notes": ["The plasma frequency is 3.79 eV in the ab plane and 2.28 along c, with a root mean square of 3.36. On their own k-mesh, these sums have 0.57 states per eV and atom at the Fermi level.", "The resistivity times λ is 15.3 × 10⁻¹⁶ Ω m² in the ab plane and 30.8 along c, with a harmonic mean of 18.4."]}, "run_times": {"this_property": ["r²SCAN single point with band energies (10 atoms, 256 k-points, bands at 50 k-points): 28 s on 4 vCPUs (AMD EPYC).", "r²SCAN single point with band energies, 2 runs (10 atoms, 256 k-points): 8 s (bands at 115 k-points) and 24 s (bands at 320 k-points) on 16 vCPUs (AMD EPYC).", "BoltzTraP2, band interpolation and Boltzmann transport, 2 runs (10 atoms, 9 bands): 5 s (50 irreducible k-points) and 5 s (115 irreducible k-points) on 4 vCPUs (AMD EPYC).", "Together these used 11 vCPU-minutes."]}}